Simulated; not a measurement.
{"material": "amorphous Ge₁₅Sb₁₁Te₄₆Se₂₈", "family": "selector and phase-change alloys", "design": {"base": "Te", "second": "Sb", "second_percent": 11, "third": "Se", "third_percent": 28, "fourth": "Ge", "fourth_percent": 15}, "nominal_atomic_percent": {"Ge": 15.0, "Sb": 11.0, "Se": 28.0, "Te": 46.0}, "method": "One cell of this glass, which learned potentials quenched from the melt and DFT then relaxed. One cell's values scatter about the glass's. The melts were cooled under a load, which was chosen to bring six trial glasses near their measured densities. So fast a quench leaves more disorder than a real glass has, and the composition may really crystallise or unmix. VASP then calculated the cells in r²SCAN+rVV10 at one k-point, without spin. A cell counts as relaxed if no force is over 0.15 eV/Å. A learned potential proposes how the ions follow a strain or a field, and directions in which it slides are pinned. That can leave one cell's modulus a fifth too high. The moduli are Voigt's averages, an upper bound. Neighbours are counted within 0.4 Å of the sum of their covalent radii but not across four-membered rings, and their means are over the atoms. The mean bond length averages each kind of bond's median. The formation energy is from the elements' crystals and molecules, whose runs had their own cutoff and k-meshes, with no correction. The electrons' responses are plain r²SCAN's. The spectrum is of independent electrons on a finer mesh, with the empty bands raised by HSE06's shift. Tauc's line is fitted where α is 100,000 to 400,000 per cm. The index is at 1550 nm, from that spectrum alone. The index leaves out the defects' absorption, below the Tauc gap or under 0.25 eV in r²SCAN. A nearly gapless cell's index can be a fifth from the others'.", "check_against_measurements": {"summary": "Against measurements on chalcogenide films and glasses, this method's mean error, and its root-mean-square error in a change, were: density 3% low and 4% (32 cases, and 1 with no value); Young's modulus 14% low and 20% (32 cases); index 7% high and 11% (18 cases); dielectric constant κ 4% high and 24% (8 cases, and 2 with no value); Tauc gap 22% low and 29% (27 cases). Over amorphous materials of all sorts, they were 1% high and 2% for 50 bond lengths, and 1% high and 13% for 53 coordination numbers. Between like materials the Tauc gap did no better than predicting no change. There were too few cases to judge dielectric constant κ. No formation energy or thermal conductivity was compared.", "properties": {"density": {"bar": "met", "least_change_taken_as_resolved": "10%"}, "Young's modulus": {"bar": "missed, with an error in a change of 20%, against a bar of 13% and 44% for predicting no change", "least_change_taken_as_resolved": "22%"}, "refractive index": {"bar": "missed, with an error in a change of 11%, against a bar of 3.5% and 22% for predicting no change", "least_change_taken_as_resolved": "13%"}, "mean bond length": {"bar": "missed, with an error in a change of 2.7% among films, against a bar of 2% and 22% for predicting no change", "least_change_taken_as_resolved": "4%"}, "mean coordination number": {"bar": "missed, with an error in a change of 13% (15% among films), against a bar of 10% and 69% for predicting no change", "least_change_taken_as_resolved": "17%"}}, "failed": {"Tauc gap, between like materials": "an error in a change of 29%, against a bar of 9% and 24% for predicting no change"}}, "atoms_in_the_cell": {"Ge": 15, "Sb": 10, "Se": 27, "Te": 45}, "density_g_per_cm3": 5.272, "youngs_modulus_gpa": 19.765, "mean_coordination": 2.433, "mean_bond_length_angstrom": 2.627, "formation_energy_ev_per_atom": -0.049, "bulk_modulus_gpa": 15.588, "shear_modulus_gpa": 7.669, "failures": [], "structure_from_the_learned_potential": {"cubic_cell_side_angstrom": 14.724, "positions_angstrom": {"Ge": [[0.921, 13.61, 5.1], [4.265, 12.571, 13.564], [9.21, 8.054, 1.065], [7.579, 1.297, 7.047], [5.954, 0.492, 1.1], [13.462, 0.551, 6.516], [11.588, 6.14, 6.509], [3.563, 11.209, 5.365], [9.631, 11.462, 2.369], [10.485, 5.543, 3.247], [13.381, 0.686, 14.704], [5.749, 8.581, 6.867], [10.588, 2.505, 5.477], [2.055, 13.659, 1.594], [0.668, 6.881, 10.437]], "Sb": [[3.918, 4.194, 6.119], [0.089, 4.723, 4.813], [12.821, 12.068, 1.113], [9.577, 13.091, 8.071], [2.881, 5.612, 2.499], [2.403, 9.333, 8.287], [6.339, 9.989, 12.522], [1.062, 3.628, 12.921], [4.123, 6.39, 12.207], [7.76, 4.036, 9.144]], "Se": [[9.612, 6.552, 5.216], [8.491, 13.343, 3.318], [8.237, 9.565, 2.611], [11.365, 7.2, 1.767], [11.763, 11.141, 3.343], [5.635, 7.799, 4.63], [13.997, 12.929, 6.68], [0.472, 7.613, 8.202], [3.062, 13.438, 6.096], [0.19, 1.116, 4.672], [0.41, 4.824, 2.218], [6.092, 11.498, 14.693], [13.781, 13.506, 13.221], [1.736, 9.761, 5.801], [11.246, 0.252, 5.707], [0.775, 12.313, 3.147], [8.275, 2.389, 5.015], [13.386, 6.874, 5.123], [5.213, 10.879, 7.066], [2.266, 6.241, 5.069], [5.498, 2.264, 7.569], [8.978, 1.67, 8.93], [8.921, 4.331, 1.933], [11.889, 0.036, 1.643], [7.377, 13.667, 6.837], [5.24, 8.044, 13.942], [4.151, 7.318, 8.139]], "Te": [[9.059, 0.795, 12.646], [6.538, 7.191, 10.162], [2.581, 8.292, 1.529], [3.46, 4.466, 14.215], [2.016, 8.257, 12.187], [12.185, 9.807, 6.986], [6.027, 3.305, 11.266], [4.478, 10.994, 2.894], [7.334, 6.193, 1.174], [13.581, 9.414, 14.66], [8.376, 6.542, 12.235], [1.941, 11.842, 14.473], [1.03, 1.297, 0.992], [7.001, 13.839, 11.576], [4.557, 0.465, 13.602], [14.192, 2.279, 8.373], [1.564, 0.195, 11.717], [11.966, 3.389, 3.445], [3.56, 1.081, 9.977], [4.315, 11.57, 11.18], [11.954, 4.62, 14.518], [9.704, 9.186, 13.472], [8.513, 11.822, 10.405], [11.929, 13.928, 11.448], [12.471, 2.426, 12.906], [7.647, 3.034, 13.459], [2.031, 1.475, 7.671], [5.712, 2.809, 2.358], [4.509, 13.808, 2.91], [3.388, 2.448, 3.867], [13.005, 6.834, 11.406], [10.012, 4.944, 10.66], [14.336, 6.075, 13.823], [14.717, 8.781, 2.329], [9.731, 10.855, 6.309], [8.036, 8.489, 8.089], [11.839, 11.269, 10.789], [8.59, 0.035, 1.126], [0.756, 13.267, 9.57], [10.224, 11.867, 14.523], [14.699, 10.955, 10.691], [6.312, 5.377, 5.201], [1.747, 4.498, 10.315], [11.401, 7.697, 8.649], [11.171, 3.824, 7.655]]}}, "structure_relaxed_by_dft": {"cubic_cell_side_angstrom": 14.746, "positions_angstrom": {"Ge": [[1.021, 13.712, 5.257], [4.217, 12.601, 13.803], [9.214, 8.043, 1.004], [7.487, 1.404, 6.934], [5.936, 0.397, 1.329], [13.529, 0.502, 6.756], [11.535, 6.434, 6.488], [3.637, 11.369, 5.561], [9.74, 11.477, 2.262], [10.409, 5.526, 3.205], [12.899, 0.8, 14.34], [5.761, 8.628, 6.889], [10.728, 2.68, 5.607], [2.208, 14.109, 1.9], [0.97, 6.754, 10.423]], "Sb": [[3.707, 4.407, 6.035], [14.684, 5.0, 4.839], [12.96, 11.949, 0.828], [9.139, 12.905, 7.894], [2.775, 5.846, 2.399], [2.533, 9.342, 8.389], [6.277, 9.896, 12.889], [0.834, 3.237, 12.99], [4.114, 5.888, 12.296], [7.566, 4.123, 9.087]], "Se": [[9.518, 6.509, 5.2], [8.71, 13.426, 3.237], [8.287, 9.608, 2.528], [11.361, 7.177, 1.743], [11.897, 11.106, 3.126], [5.718, 7.906, 4.612], [14.073, 12.924, 6.763], [0.517, 7.721, 8.31], [3.148, 13.597, 6.341], [0.219, 1.218, 4.952], [0.297, 5.052, 2.259], [6.091, 11.606, 0.169], [13.667, 13.693, 12.954], [1.794, 9.927, 5.947], [11.301, 0.411, 5.976], [0.946, 12.468, 3.314], [8.426, 2.487, 4.977], [13.29, 7.187, 5.053], [5.25, 10.913, 7.294], [2.211, 6.465, 4.975], [5.414, 2.431, 7.407], [8.882, 1.853, 8.78], [8.843, 4.345, 1.902], [11.731, 14.714, 1.407], [7.01, 13.827, 6.745], [5.234, 7.975, 14.29], [4.195, 7.259, 8.043]], "Te": [[9.492, 0.412, 12.239], [6.457, 7.262, 10.337], [2.452, 8.5, 1.407], [3.185, 4.104, 14.365], [2.183, 8.003, 12.361], [11.85, 10.1, 6.76], [6.203, 3.114, 11.419], [4.774, 11.076, 3.217], [7.278, 6.234, 0.947], [13.446, 9.304, 14.492], [8.452, 6.498, 12.161], [1.943, 12.082, 0.128], [0.328, 1.746, 0.617], [7.186, 13.594, 11.573], [4.486, 0.459, 13.878], [14.316, 1.75, 8.94], [1.807, 0.095, 11.702], [12.026, 3.469, 3.454], [3.799, 0.96, 9.971], [4.256, 11.508, 11.452], [11.765, 4.665, 14.392], [9.67, 9.252, 13.449], [8.14, 11.436, 10.108], [11.986, 13.33, 10.999], [12.084, 2.574, 12.573], [8.14, 2.67, 13.291], [2.109, 1.644, 7.834], [5.735, 2.752, 2.563], [4.799, 13.862, 3.33], [3.233, 2.592, 3.788], [13.267, 6.494, 11.283], [10.006, 5.127, 10.284], [14.294, 5.865, 13.815], [14.634, 9.01, 2.235], [9.251, 10.737, 6.064], [8.011, 8.401, 8.172], [12.45, 10.629, 11.101], [8.545, 0.153, 1.146], [0.892, 13.07, 9.67], [10.229, 11.932, 14.449], [0.575, 10.817, 11.13], [6.192, 5.449, 5.166], [2.389, 4.581, 10.243], [11.453, 8.034, 8.567], [11.771, 4.074, 7.57]]}}, "run_times": ["melt and quench on a learned NEP in LAMMPS, and an anneal on PET-MAD-S 1.6, 6 runs (97 to 103 atoms): 808 to 1,004 s each on 4 vCPUs (AMD EPYC).", "r²SCAN+rVV10 relaxation in VASP, 6 runs (97 to 103 atoms): 776 to 1,820 s each on 16 vCPUs (AMD EPYC, Intel Xeon).", "r²SCAN response to a field in VASP, 4 runs (97 to 103 atoms): 3,823 to 5,895 s each on 16 vCPUs (AMD EPYC, Intel Xeon).", "r²SCAN+rVV10 force constants in VASP, 3 runs (97 to 103 atoms): 536 to 856 s each on 16 vCPUs (AMD EPYC, Intel Xeon).", "r²SCAN+rVV10 elastic constants in VASP, 6 runs (97 to 103 atoms): 846 to 1,676 s each on 16 vCPUs (AMD EPYC).", "HSE06 levels in VASP, 4 runs (97 to 103 atoms): 220 to 304 s each on 16 vCPUs (AMD EPYC, Intel Xeon).", "r²SCAN optical spectrum in VASP, 4 runs (97 to 103 atoms): 600 to 1,030 s each on 16 vCPUs (AMD EPYC, Intel Xeon)."]}